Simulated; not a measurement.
{"formula": "Mg2Si5N8", "space_group": "Cc", "property": "Bader charges", "method": {"name": "r²SCAN, with Bader's analysis of the density", "program": "our DFT code", "known_error": "In our tests on over 100 crystals, our DFT code's and VASP's mean charges of an element differed by 0.01 e in the median, and by about 0.3 e at most, in perchlorates, where our DFT code's match a calculation with all the electrons."}, "notes": ["Sites are numbered by element in the order of the structure's list, and are given only where an element's atoms differ by 0.05 e or more.", "A Bader charge is not an oxidation state: in a salt it's usually smaller, and in an alloy it also counts how the atoms share the space.", "Our own script averages the atoms' charges, and gives any maximum of the density on a bond between two like atoms of a non-metal or metalloid to those atoms.", "The remaining notes are on the crystal's structure and ground state.", "The gap in r²SCAN is typically 20 to 30% too narrow, by our tests."], "values": {"mean_charges_e": {"Mg": 1.72, "Si": 3.19, "N": -2.43}, "charges_of_unlike_sites_e": {"Si1": 3.16, "Si2": 3.22, "Si3": 3.18, "Si4": 3.19, "Si5": 3.2}, "mean_basin_volumes_Å3": {"Mg": 5.8, "Si": 3.2, "N": 17.6}}, "structure": {"cell": {"a": 14.104, "b": 5.356, "c": 9.542, "beta": 110.98}, "sites": [["Mg", "4a", 0, 0.2368, 0], ["Mg", "4a", 0.0514, 0.2595, 0.6291], ["Si", "4a", 0.0288, 0.2249, 0.3183], ["Si", "4a", 0.2192, 0.0047, 0.0171], ["Si", "4a", 0.2253, 0.3119, 0.271], ["Si", "4a", 0.3319, 0.1856, 0.823], ["Si", "4a", 0.3348, 0.4938, 0.5812], ["N", "4a", 0.0937, 0.0455, 0.4749], ["N", "4a", 0.1007, 0.3964, 0.2335], ["N", "4a", 0.2461, 0.0152, 0.3549], ["N", "4a", 0.2585, 0.2783, 0.1142], ["N", "4a", 0.2898, 0.2257, 0.6319], ["N", "4a", 0.3165, 0.4858, 0.891], ["N", "4a", 0.4561, 0.0886, 0.8958], ["N", "4a", 0.4628, 0.4819, 0.6742]], "relaxed_in": "r²SCAN", "starting_structure": "a calculated one from the Open Quantum Materials Database"}, "ground_state": {"method": "r²SCAN", "program": "our DFT code", "energy_above_hull_meV_per_atom": 56, "magnetic_order": "none"}, "run_times": {"this_property": ["Our DFT code, r²SCAN single point with Bader charges (30 atoms, 120 k-points): 18 s on 16 vCPUs (AMD EPYC)."]}}